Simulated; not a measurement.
{"formula": "CsBBr3", "space_group": "Pnnm", "property": "relaxed structure and formation energy", "method": {"name": "r²SCAN+rVV10", "program": "dft"}, "notes": ["A learned potential took the relaxation's first steps, and DFT finished it. No distortion of lower symmetry was looked for, except any that an order of spins or orbitals brings, so the crystal may be unstable against one.", "The hull is built from a list of measured and predicted phases of these elements, in the same method. Most of those were relaxed by a learned potential and then loosely by DFT, which in a few left the potential's cell as it was.", "A label such as Br1 counts that element's sites, in the structure's order.", "Our list of phases has no other structure of this formula, so none was compared.", "The gap of a halide in r²SCAN+rVV10 is typically 25 to 35% too narrow, by our tests."], "structure": {"cell": {"a": 7.752, "b": 10.601, "c": 7.376}, "sites": [["Cs", "4g", 0.0157, 0.2455, 0], ["B", "4g", 0.4091, 0.5448, 0], ["Br", "4g", 0.467, 0.7351, 0], ["Br", "8h", 0.2419, 0.0087, 0.2747]], "relaxed_in": "r²SCAN+rVV10", "before_relaxation": {"source": "a calculated one from the Alexandria database", "space_group": "Pnnm", "cell": {"a": 8.127, "b": 11.082, "c": 7.652}, "sites": [["Cs", "4g", 0.0194, 0.2479, 0], ["B", "4g", 0.4118, 0.5426, 0], ["Br", "4g", 0.4619, 0.7263, 0], ["Br", "8h", 0.2337, 0.0084, 0.2823]]}}, "values": {"formation_energy_eV_per_atom": -1.192, "energy_above_hull_meV_per_atom": 5, "cohesive_energy_eV_per_atom": 3.5, "band_gap_eV": 4.52, "gap_is_direct": false, "least_direct_gap_eV": 4.61, "density_g_per_cm3": 4.2, "volume_Å3_per_atom": 30.31, "magnetic_order": "none", "dimensions_of_bonding": 3, "is_polar": false, "nearest_neighbours_Å": {"B–B": 1.7, "B–Br": 2.07, "Cs–Br": 3.67}, "neighbours": {"Cs": "12 Br at 3.67 to 4.02 Å and 1 B at 3.97 Å [3 more B at 4.30 to 4.40 Å]", "B": "1 B at 1.70 Å and 3 Br at 2.07 Å", "Br1": "1 B at 2.07 Å and 4 Cs (2 at 3.69, 1 at 3.75 and 1 at 4.02 Å)", "Br2": "1 B at 2.07 Å and 4 Cs (1 at 3.67, 2 at 3.75 and 1 at 3.92 Å)"}, "lowest_mixture_of_other_formulas": [{"formula": "CsBBr4", "space_group": "P2_1/c", "share_of_atoms": 0.646, "formation_energy_eV_per_atom": -1.124, "structure_is_by_analogy": true}, {"formula": "Cs2B12Br12", "space_group": "R-3", "share_of_atoms": 0.2, "formation_energy_eV_per_atom": -0.771, "structure_is_from": "the Materials Project"}, {"formula": "CsBr", "space_group": "Pm-3m", "share_of_atoms": 0.154, "formation_energy_eV_per_atom": -2.06, "structure_is_from": "the Materials Project"}], "energy_above_that_mixture_meV_per_atom": 5}, "notes_on_the_results": {"notes": ["The formation energy is relative to bcc Cs, α-rhombohedral B and solid Br₂.", "The relaxed crystal is itself among the listed phases, one from Alexandria.", "No moments survive from a start with parallel spins.", "The band gap is indirect, from the zone-boundary point k = (0.5, 0.5, 0.5) to the zone-boundary point k = (0.5, 0.5, 0). The least direct gap lies at the zone-boundary point k = (0.5, 0.5, 0). Here k is in the reciprocal axes of the conventional cell."], "on_the_method": {"known_error": "On compounds with a large volume per atom in our tests, it missed measured formation enthalpies by 0.06 eV per atom and volumes by 1.7% on average. Its competing phases and elements may have used any of our builds. Put on one zero, their energies agreed within 0.13 meV per atom in nine of ten, but about one magnetic run in fifty ended in another state."}}, "run_times": {"relaxation_and_ground_state": ["The learned potential PET-MAD, first guess at the structure, which DFT may not use (20 atoms): 9 s on 4 vCPUs (AMD EPYC).", "r²SCAN+rVV10 single point, 2 runs (20 atoms): 8 s (72 k-points) and 14 s (3×3×3 k-mesh, spin-polarised) on 16 vCPUs (Intel Xeon).", "r²SCAN+rVV10 relaxation (20 atoms, 3×3×3 k-mesh, 5 steps): 9 s on 16 vCPUs (Intel Xeon).", "r²SCAN+rVV10 single point with band energies, 2 runs (20 atoms, 3×3×3 k-mesh): 11 s (bands at 15 k-points) and 32 s (bands at 44 k-points) on 16 vCPUs (Intel Xeon).", "Together these used 20 vCPU-minutes."]}}